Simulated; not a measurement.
{"formula": "InTaO4", "space_group": "C2/m", "property": "spin–orbit splittings at the band edges", "method": {"name": "r²SCAN with spin–orbit coupling", "program": "dft", "known_error": "In our tests on 11 semiconductors with no atom heavier than tellurium, r²SCAN's split-off energies were typically 5% under the measured ones (in Carrier and Wei, arXiv:cond-mat/0403409), while its gaps are usually too narrow, and its spin splittings have had only one test against measurement (Sakano et al., arXiv:1205.3005)."}, "notes": ["The bands, and so the gap, were made self-consistent with spin–orbit coupling, with no atom moved.", "The crystal has an inversion, which with time reversal keeps every level twofold, so no band's spins are split.", "Coordinates of k are in the reciprocal axes of the conventional cell.", "The remaining notes are on the crystal's structure and ground state.", "In a wide-gap oxide of Ti, V, Nb, Ta, Mo or W, the gap in r²SCAN is typically 0 to 15% below the measured edge of absorption, by our tests."], "caution": "The crystal's structure or ground state is in some doubt; see the notes after the results.", "values": {"r²SCAN_gap_without_the_coupling_eV": 4.13, "r²SCAN_gap_with_the_coupling_eV": 4.12, "valence_top_at": "near k = (0, 0.5, 0)", "conduction_bottom_at": "Γ", "valence_spin_splitting_meV": 0, "valence_spin_splitting_coefficient_α_eV_Å": 0, "conduction_spin_splitting_meV": 0, "conduction_spin_splitting_coefficient_α_eV_Å": 0}, "structure": {"cell": {"a": 13.255, "b": 3.889, "c": 6.949, "beta": 107.44}, "sites": [["In", "4i", 0.1928, 0, 0.2952], ["Ta", "4i", 0.0994, 0, 0.7135], ["O", "4i", 0.0509, 0, 0.3726], ["O", "4i", 0.1311, 0, 0.9861], ["O", "4i", 0.2465, 0, 0.6477], ["O", "4i", 0.3739, 0, 0.3069]], "relaxed_in": "r²SCAN", "starting_structure": "a calculated one from the Alexandria database"}, "ground_state": {"method": "r²SCAN", "program": "dft", "energy_above_hull_meV_per_atom": 55, "magnetic_order": "none"}, "notes_on_the_results": {"notes": ["Without the coupling, neither edge is a threefold level that lies clear of the other bands, so no split-off energy is given.", "The remaining notes are on the crystal's structure and ground state.", "The crystal lies 55 meV per atom above another structure of this formula, a measured one (COD 4329321) in space group P2/c."]}, "run_times": {"this_property": ["r²SCAN+SOC single point with band energies (12 atoms, 72 k-points, with a search for the band edges over many further k-points): 11 s on 16 vCPUs (AMD EPYC)."]}}